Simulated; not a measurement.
{"formula": "Sr3Rh7Zn2", "space_group": "R-3m", "property": "orbital make-up of the electronic states", "method": {"name": "r²SCAN, with Löwdin's projections of the states", "program": "our DFT code", "known_error": "In our tests on 61 crystals, our DFT code and VASP agreed within 0.05 eV on a centre and 1 point on a share nine times in ten, but another choice of orbitals often changes a share by 10 to 60% of itself, and typically moves a centre by 0.1 eV, or by 0.3 for an early metal's d and 0.7 for a metal's p."}, "notes": ["Our DFT code projects the states on free atoms' orbitals, made orthogonal by Löwdin's method, and our own script averages over energy, so counts and shares are approximate.", "A shell's centre is the mean energy of the middle 80% of its filled states, over all its element's atoms, and its marks are the means around their 10% and 90% points. Its count includes its share of the bonds, so a formally empty shell has one too.", "In our tests against measurement (in arXiv:1505.05245 and arXiv:2007.11150), r²SCAN put the d states of Zn and Cd 1.6 to 3.2 eV too high.", "Energies are from the Fermi level, and states are counted down to −12 eV, or −17 for Zn 3d. A shell may have gaps between its marks, so its centre is a mean and needn't be a level. Weight in a distant band can pull a mark far out, and the centre too.", "Densities of states are of both spins, and are converged to about 5%, except beside narrow peaks and in dips. Those at the Fermi level are averaged over about 0.1 eV, so beside a steep edge they take in its tail.", "The rest of the states lies in shells that aren't named, such as most elements' outer s, or in no orbital, as between the atoms. Most metals' empty p shells aren't projected on, so their neighbours' counts and shares take in part of that weight.", "The empty d shell of Sr is projected on for the shares, and not for the counts.", "The d shell of Sr is wide enough to take in part of the neighbours' states, so its weight at the Fermi level can be too high."], "structure": {"cell": {"a": 5.463, "c": 25.179}, "sites": [["Sr", "3a", 0, 0, 0], ["Sr", "6c", 0, 0, 0.1401], ["Rh", "3b", 0, 0, 0.5], ["Rh", "18h", 0.1648, 0.8352, 0.2521], ["Zn", "6c", 0, 0, 0.3347]], "relaxed_in": "r²SCAN", "starting_structure": "a calculated one from the Alexandria database"}, "values": {"filled_shells": {"Rh 4d": {"electrons_per_atom": 8.5, "centre_eV": -1.95, "lower_mark_eV": -3.7, "upper_mark_eV": -0.4}, "Zn 3d": {"electrons_per_atom": 10.0, "centre_eV": -6.95, "lower_mark_eV": -7.1, "upper_mark_eV": -6.5}}, "states_at_the_fermi_level_per_eV_per_atom": 0.75, "mean_states_per_eV_per_atom_in_ranges_from_the_fermi_level": {"−1.5 to 0 eV": 1.46, "−0.3 to 0 eV": 1.1, "0 to 0.3 eV": 0.52, "0 to 1.5 eV": 0.48}, "shares_at_the_fermi_level_percent": {"Rh 4d": 85, "Sr 4d": 5, "Zn 3d": 1, "the rest": 9}, "states_at_the_fermi_level_per_eV_per_atom_of_its_element": {"Sr 4d": 0.16, "Rh 4d": 1.1, "Zn 3d": 0.023}}, "ground_state": {"method": "r²SCAN", "program": "our DFT code", "energy_above_hull_meV_per_atom": 0, "magnetic_order": "none"}, "notes_on_the_results": {"notes": ["Within 1.5 eV of the Fermi level the density of states, per eV and atom and averaged over about 0.1 eV, is highest (2.14) at −0.50 eV. Within 1.5 eV of the Fermi level it is lowest (0.34) at the upper end of that range."]}, "run_times": {"this_property": ["Our DFT code, r²SCAN single point with density of states, 2 runs (12 atoms, 8×8×8 k-mesh, 14×14×14 k-mesh for the density of states): 38 to 44 s each on 16 vCPUs (AMD EPYC).", "Of these, the runs added for the analysis of the shells (methods run: r²SCAN) used 10 vCPU-minutes.", "Of these, the runs added for the analysis of the Fermi level (methods run: r²SCAN) used 12 vCPU-minutes.", "A calculation may also rest on runs that weren't added for it."]}}